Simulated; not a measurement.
{"formula": "Rh5PdGa4", "space_group": "P4/mmm", "property": "relaxed structure and formation energy", "method": {"name": "r²SCAN", "program": "dft", "known_error": "On alloys and other crystals with few anions or none in our tests, it missed measured formation enthalpies by 0.05 eV per atom and volumes by 1.5% on average. Its competing phases and elements may have used any of our builds. Put on one zero, their energies agreed within 0.13 meV per atom in nine of ten, but about one magnetic run in fifty ended in another state."}, "notes": ["A learned potential took the relaxation's first steps, and DFT finished it. No distortion of lower symmetry was looked for, except any that an order of spins or orbitals brings, so the crystal may be unstable against one.", "The hull is built from a list of measured and predicted phases of these elements, in the same method. Most of those were relaxed by a learned potential and then loosely by DFT, which in a few left the potential's cell as it was.", "In our tests the cohesive energies of 22 transition metals missed by 0.4 eV per atom on average, and a compound carries its elements' errors in proportion.", "The states at the Fermi level are averaged over about 0.1 eV.", "A label such as Rh1 counts that element's sites, in the structure's order.", "The formation energy is relative to fcc Rh, fcc Pd (ferromagnetic in r²SCAN, unlike the real metal; the moments lower that metal by about 10 meV per Pd atom) and α-Ga.", "Our list of phases has no other structure of this formula, so none was compared."], "structure": {"cell": {"a": 2.973, "c": 15.579}, "sites": [["Rh", "1a", 0, 0, 0], ["Rh", "2g", 0, 0, 0.1917], ["Rh", "2g", 0, 0, 0.3821], ["Pd", "1d", 0.5, 0.5, 0.5], ["Ga", "2h", 0.5, 0.5, 0.0981], ["Ga", "2h", 0.5, 0.5, 0.2955]], "relaxed_in": "r²SCAN", "before_relaxation": {"source": "a calculated one from the Alexandria database", "space_group": "P4/mmm", "cell": {"a": 3.01, "c": 15.695}, "sites": [["Rh", "1a", 0, 0, 0], ["Rh", "2g", 0, 0, 0.1922], ["Rh", "2g", 0, 0, 0.383], ["Pd", "1d", 0.5, 0.5, 0.5], ["Ga", "2h", 0.5, 0.5, 0.0982], ["Ga", "2h", 0.5, 0.5, 0.2962]]}}, "values": {"formation_energy_eV_per_atom": -0.572, "energy_above_hull_meV_per_atom": 35, "cohesive_energy_eV_per_atom": 4.84, "band_gap_eV": 0.0, "states_at_fermi_level_per_eV_per_atom": 0.56, "unenhanced_sommerfeld_coefficient_mJ_per_K2_per_mol_of_atoms": 1.31, "density_g_per_cm3": 10.85, "volume_Å3_per_atom": 13.77, "magnetic_order": "none", "dimensions_of_bonding": 3, "is_polar": false, "nearest_neighbours_Å": {"Rh–Ga": 2.5, "Rh–Pd": 2.79}, "neighbours": {"Rh1": "8 Ga at 2.60 Å and 6 Rh (4 at 2.97 and 2 at 2.99 Å)", "Rh2": "8 Ga (4 at 2.56 and 4 at 2.65 Å) and 6 Rh (5 at 2.97 and 1 at 2.99 Å)", "Rh3": "4 Ga at 2.50 Å, 4 Pd at 2.79 Å and 5 Rh at 2.97 Å", "Pd": "8 Rh at 2.79 Å and 4 Pd at 2.97 Å", "Ga1": "8 Rh (4 at 2.56 and 4 at 2.60 Å) and 6 Ga (4 at 2.97, 1 at 3.06 and 1 at 3.08 Å)", "Ga2": "8 Rh (4 at 2.50 and 4 at 2.65 Å) and 4 Ga at 2.97 Å"}, "shortest_distances_of_other_pairs_Å": {"Pd–Ga": 3.19}, "lowest_mixture_of_other_formulas": [{"formula": "Rh2Ga", "space_group": "Pnma", "share_of_atoms": 0.45, "formation_energy_eV_per_atom": -0.487, "structure_is_from": "Alexandria"}, {"formula": "RhGa", "space_group": "Pm-3m", "share_of_atoms": 0.4, "formation_energy_eV_per_atom": -0.727, "structure_is_from": "the Materials Project"}, {"formula": "Pd2Ga", "space_group": "Pnma", "share_of_atoms": 0.15, "formation_energy_eV_per_atom": -0.645, "structure_is_from": "the Materials Project"}], "energy_above_that_mixture_meV_per_atom": 35}, "notes_on_the_results": {"notes": ["No lower state came from starting with parallel or opposed spins. The first, coarse run had moments, which died in the relaxation."]}, "run_times": {"relaxation_and_ground_state": ["The learned potential PET-MAD, first guess at the structure, which DFT may not use (10 atoms): 18 s on 4 vCPUs (AMD EPYC).", "r²SCAN single point, 7 runs (10 atoms): from 8 s (64 k-points, spin-polarised) to 22 s (288 k-points, spin-polarised, light settings) on 4 vCPUs (AMD EPYC), summing to 1.8 min.", "r²SCAN single point, 4 runs (20 atoms, 144 k-points, spin-polarised, light settings): 12 to 17 s each on 16 vCPUs (AMD EPYC), summing to 60 s.", "r²SCAN relaxation, 2 runs (10 atoms, 324 k-points, spin-polarised, 5 steps): 14 to 17 s each on 16 vCPUs (AMD EPYC).", "r²SCAN single point with band energies (10 atoms, 507 k-points, bands at 169 k-points): 11 s on 16 vCPUs (AMD EPYC).", "Together these used 35 vCPU-minutes."]}}